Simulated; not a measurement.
{"formula": "CoTeO4", "space_group": "P2/m", "property": "phonon spectrum", "method": {"name": "harmonic phonons by finite displacements in r²SCAN+U+rVV10", "program": "The DFT code for the forces and phonopy 4.13 for the interpolation, with our own scripts for the force constants and sums", "known_error": "In our tests of r²SCAN on magnetic insulators, mostly with a U, the highest optical frequency at Γ, without any longitudinal shift, was typically 1% from the measured one and at worst 35% (17 crystals), and the entropy, which lacks the spins' part, up to 22% too low (4)."}, "notes": ["The force constants are from frozen waves at 10 distinct wavevectors, on a superlattice that is at least 9 Å across.", "The LO–TO splitting is from Born charges and ε∞ found by perturbation theory with PBEsol+U, on the crystal as relaxed in PBEsol+U, with a U of 3.32 eV on Co, so the longitudinal modes and the highest frequency are less sure than the rest.", "The optical frequencies at Γ are without the shift of the longitudinal modes.", "The sums over the modes are given whether or not the crystal survives to each temperature, and leave out anharmonicity, thermal expansion and the spins' part.", "An instability between the calculated wavevectors could be missed, as could a weak one to a uniform strain.", "The Debye temperature is that of a Debye spectrum with the same mean frequency, and can lie far from the usual one, which rests on the sound waves.", "The dispersion's lines are in the reciprocal axes of the conventional cell, and run from Γ up to the wave that doubles the primitive cell. A point with * is interpolated, which is least sure for the lowest branches, and can make a real mode imaginary. At ζ = 0 the longitudinal modes have their shift for that direction. On a superlattice under 10 Å across, a low mode with * can be off by half or more, as one was in our test of HfVGe.", "Wavevectors q are in the reciprocal axes of the conventional cell.", "The values leave out spin–orbit coupling.", "The remaining notes are on the crystal's structure and ground state.", "In our tests on oxides, the gap in r²SCAN with a U missed measured ones by 0.5 eV on average, and was about as often too wide as too narrow.", "r²SCAN+U+rVV10 can choose the wrong magnetic order, or give one to a crystal that really has none."], "caution": "Some of these results are doubtful; see the notes after them.", "values": {"has_imaginary_modes": false, "highest_frequency_cm-1": 738, "optical_frequencies_at_gamma_cm-1": [112, 185, 246, 256, 374, 379, 388, 426, 478, 487, 517, 561, 596, 676, 694], "highest_longitudinal_frequency_at_gamma_cm-1": 738, "frequencies_at_zone_boundary_cm-1": {"q = (1/2, 0, 0)": [47, 48, 70, 118, 184, 253, 272, 384, 384, 393, 459, 463, 478, 511, 596, 599, 688, 704], "q = (0, 0, 1/2)": [48, 77, 93, 157, 163, 191, 301, 329, 406, 434, 458, 484, 490, 500, 587, 590, 677, 737], "q = (1/2, 0, 1/2)": [66, 77, 103, 151, 167, 195, 308, 339, 426, 442, 445, 456, 484, 497, 570, 605, 696, 729], "q = (1/2, 1/2, 0)": [95, 102, 202, 206, 246, 287, 293, 316, 359, 429, 494, 502, 507, 537, 539, 584, 676, 683], "q = (1/2, 1/2, 1/2)": [102, 108, 175, 196, 254, 254, 313, 322, 361, 421, 476, 500, 503, 524, 542, 592, 665, 703], "q = (0, 1/2, 0)": [102, 116, 206, 213, 254, 279, 300, 303, 357, 456, 482, 502, 520, 532, 572, 589, 671, 679], "q = (0, 1/2, 1/2)": [104, 122, 172, 200, 257, 278, 320, 357, 362, 412, 510, 511, 522, 526, 532, 581, 657, 701]}, "dispersion_cm-1": {"(ζ, 0, 0)": {"ζ = 0": [0, 0, 0, 113, 185, 247, 256, 374, 382, 388, 436, 478, 487, 517, 594, 596, 676, 700], "ζ = 1/8*": [18, 19, 27, 114, 185, 248, 258, 375, 382, 388, 437, 478, 485, 517, 594, 596, 678, 700], "ζ = 1/4*": [33, 34, 50, 116, 185, 250, 264, 379, 383, 391, 442, 478, 480, 515, 595, 597, 683, 701], "ζ = 3/8*": [44, 44, 65, 117, 184, 252, 270, 383, 384, 392, 451, 472, 478, 512, 595, 598, 686, 703], "ζ = 1/2": [47, 48, 70, 118, 184, 253, 272, 384, 384, 393, 459, 463, 478, 511, 596, 599, 688, 704]}, "(0, ζ, 0)": {"ζ = 0": [0, 0, 0, 112, 195, 246, 256, 374, 379, 426, 478, 487, 507, 561, 596, 636, 676, 694], "ζ = 1/8*": [30, 55, 101, 111, 212, 241, 269, 347, 398, 430, 477, 482, 508, 555, 592, 634, 676, 693], "ζ = 1/4*": [61, 105, 120, 183, 231, 249, 306, 314, 373, 466, 472, 475, 510, 541, 584, 624, 675, 688], "ζ = 3/8*": [89, 113, 174, 221, 235, 284, 285, 332, 343, 461, 476, 498, 519, 524, 578, 603, 672, 682], "ζ = 1/2": [102, 116, 206, 213, 254, 279, 300, 303, 357, 456, 482, 502, 520, 532, 572, 589, 671, 679]}, "(0, 0, ζ)": {"ζ = 0": [0, 0, 0, 112, 185, 256, 267, 374, 388, 423, 443, 478, 487, 517, 581, 596, 676, 727], "ζ = 1/8*": [16, 31, 44, 109, 182, 245, 277, 362, 400, 421, 444, 480, 487, 516, 581, 595, 676, 729], "ζ = 1/4*": [30, 60, 80, 108, 175, 228, 289, 346, 415, 416, 449, 483, 487, 510, 583, 594, 677, 732], "ζ = 3/8*": [43, 81, 83, 135, 167, 207, 298, 334, 409, 429, 455, 485, 488, 504, 585, 592, 677, 736], "ζ = 1/2": [48, 77, 93, 157, 163, 191, 301, 329, 406, 434, 458, 484, 490, 500, 587, 590, 677, 737]}}, "density_of_states": {"bin_width_cm-1": 40, "percent_of_modes": [1, 4, 9, 3, 5, 5, 6, 7, 4, 4, 6, 7, 12, 6, 8, 1, 4, 6, 1]}, "mean_frequency_cm-1": 385, "mean_frequency_by_element_cm-1": {"Co": 204, "Te": 237, "O": 467}, "debye_temperature_of_the_mean_frequency_K": 738, "widest_gap_cm-1": 21, "branch_groups": [{"branches": 16, "range_cm-1": [0, 636], "kinetic_energy_percent": {"O": 64, "Co": 19, "Te": 18}}, {"branches": 2, "range_cm-1": [657, 738], "kinetic_energy_percent": {"O": 92}}], "zero_point_energy_meV_per_atom": 71.5, "vibrational_free_energy_meV_per_atom": {"50 K": 71, "100 K": 70, "200 K": 62, "298 K": 47, "600 K": -35, "1000 K": -197}, "vibrational_entropy_J_per_K_mol_atoms": {"50 K": 1.4, "100 K": 4.5, "200 K": 11.5, "298 K": 18.0, "600 K": 32.6, "1000 K": 44.7}, "isochoric_heat_capacity_J_per_K_mol_atoms": {"50 K": 2.7, "100 K": 6.7, "200 K": 14.0, "298 K": 18.4, "600 K": 22.9, "1000 K": 24.2}, "isochoric_specific_heat_at_298_K_J_per_g_K": 0.44, "mean_on_site_force_constant_N_per_m": {"Co": 191, "Te": 662, "O": 228}, "rms_displacement_along_one_axis_at_298_K_Å": {"Co": 0.098, "Te": 0.077, "O": 0.091}, "rms_displacement_along_one_axis_at_0_K_Å": {"Co": 0.045, "Te": 0.031, "O": 0.054}, "rms_displacement_by_axis_at_298_K_Å": {"Co": {"a": 0.134, "b": 0.064, "c": 0.068}, "Te": {"a": 0.102, "b": 0.051, "c": 0.059}, "O": {"a": 0.11, "b": 0.075, "c": 0.082}}}, "structure": {"cell": {"a": 4.703, "b": 3.059, "c": 5.464, "beta": 113.61}, "sites": [["Co", "1a", 0, 0, 0], ["Te", "1f", 0, 0.5, 0.5], ["O", "2m", 0.2501, 0, 0.7181], ["O", "2n", 0.197, 0.5, 0.2611]], "relaxed_in": "r²SCAN+U+rVV10 (U = 2.3 eV on Co)", "starting_structure": "a calculated one from the Alexandria database"}, "ground_state": {"method": "r²SCAN+U+rVV10", "program": "dft", "energy_above_hull_meV_per_atom": 154, "magnetic_order": "antiferromagnetic"}, "notes_on_the_results": {"notes": ["The zone's boundary is listed only where a wave doubles the cell. The softest mode there has 51% of its kinetic energy on Te, 25% on Co and 24% on O, and moves the atoms mostly along c.", "The displacements are rough, since they rest on long waves that slide layers, chains or molecules past one another.", "The forces are those of its calculated antiferromagnetic order at 0 K.", "The remaining notes are on the crystal's structure and ground state.", "The crystal lies 154 meV per atom above another structure of this formula, one from the Materials Project in space group P2_1/c."]}, "run_times": {"this_property": ["r²SCAN+U+rVV10 single point, 77 runs (spin-polarised): from 15 s (12 atoms, 192 k-points) to 2.3 min (48 atoms, 48 k-points) on 16 vCPUs, summing to 63 min.", "PBEsol+U single point, 5 runs (12 atoms, spin-polarised): from 8 s (70 k-points) to 34 s (256 k-points) on 4 vCPUs (Intel Xeon), summing to 70 s.", "PBEsol+U search for the lowest filling of the orbitals, 2 runs (12 atoms, 18 k-points, spin-polarised, light settings): 7 to 14 s each on 4 vCPUs (Intel Xeon).", "PBEsol+U relaxation, 3 runs (12 atoms, spin-polarised): from 8 s (120 k-points, 2 steps) to 34 s (120 k-points, 12 steps) on 16 vCPUs (Intel Xeon), summing to 63 s.", "PBEsol+U single point with band energies (12 atoms, 252 k-points, bands at 226 k-points, spin-polarised): 35 s on 16 vCPUs (Intel Xeon).", "PBEsol+U single point with band energies (12 atoms, 252 k-points, bands at 5 k-points, spin-polarised): 27 s on 4 vCPUs (Intel Xeon).", "PBEsol+U DFPT permittivity and Born charges with their ground state (12 atoms, 144 k-points, further k-points of its own for the field's response, spin-polarised): 2.4 min on 16 vCPUs (Intel Xeon).", "phonopy, phonon spectrum and thermal properties from given force constants (6 atoms): 2 s on 4 vCPUs (AMD EPYC).", "phonopy, phonon density of states from given force constants (6 atoms): 2 s on 4 vCPUs (AMD EPYC).", "phonopy, phonon dispersion from given force constants (6 atoms): 2 s on 4 vCPUs (AMD EPYC).", "Together these used 18 vCPU-hours."]}}